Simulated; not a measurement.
{"material": "amorphous Nb₃₉La₃₇Ti₂₄ oxide", "nominal_atomic_percent": {"La": 12.29, "Nb": 12.96, "O": 66.78, "Ti": 7.97}, "how_its_cells_were_made": "The learned potential PET-MAD-S 1.6 cooled 6 melts of about 101 atoms (starting temperature 3800 to 4000 K) at 83 to 89 K/ps, with its pressure corrected to DFT's, to 45% of their starting temperature, and then to 300 K in a few ps. VASP, in r²SCAN+rVV10 without spin, then relaxed each glass's atoms and volume at 0 K. Springs kept the hot anions from pairing. So fast a quench leaves more disorder than a real glass has, and the composition may really crystallise or unmix.", "cells": 6, "density": {"method": "The volume that VASP's r²SCAN+rVV10 gave after the learned potential's quench.", "known_error": "It was 4% from the measured density (root mean square) in 45 oxide glasses and dense films.", "g_per_cm3": 5.19}, "thermal_conductivity": {"method": "Calculated by the harmonic theory of Allen and Feldman, in r²SCAN+rVV10 without spin, by our plane-wave PAW DFT code. That relaxed each cell's atoms again at its volume, to 0.003 eV/Å, and found its force constants by perturbation theory, at 500 eV and Γ. They were interpolated to 4×4×4 wavevectors, with the long-ranged forces of the Born charges. A mode's diffusivity sums its couplings to the others by the heat flux, and we gave that sum's delta function a Gaussian's standard deviation of 0.99 to 1.1 meV, which is four spacings of the lower half of the modes. The modes have Bose–Einstein statistics, and the structure is frozen at every temperature. Anharmonicity, the long free paths of sound waves, any electrons' heat and a film's interfaces are left out.", "known_error": "It usually reads low, and it failed its check on films. For about 55 bulk oxide glasses at room temperature, it gave a median 0.8 of the measured value, and 0.65 to 1.1 for eight in ten. About a quarter of those were measured as diffusivities, which we multiplied by our own heat capacities. For 19 oxide and nitride films the median was 0.8 too, but that range was 0.5 to 1.6, and it predicted the changes between one laboratory's films no better than assuming none. In–Zn and In–Ga–Zn oxides read 0.45 to 0.75, and no oxide of Hf or Zr could be checked. Other temperatures are nearly unchecked, and the cold values can be much lower still, as Si₃N₄'s was at 100 K.", "numerical_tests": "In tests on three to fourteen oxide cells each, other k-points, a higher cutoff or HSE06 moved the value at 300 K by under 2%. Twice the atoms moved Al₂O₃'s by 2%, and SiO₂'s by −1 ± 8%. VASP's force constants, with our own sum, agreed within 3% in two cells.", "cautions": ["Some of these results are doubtful; see the notes after them."], "at_300_k_w_per_m_k": 0.765, "its_standard_error_over_the_cells": 0.02, "by_cell_at_300_k_w_per_m_k": {"1": 0.799, "2": 0.769, "3": 0.688, "4": 0.806, "5": 0.782, "6": 0.745}, "thermal_diffusivity_at_300_k_mm2_per_s": 0.337, "by_temperature_w_per_m_k": {"100 K": 0.396, "150 K": 0.538, "200 K": 0.64, "250 K": 0.713, "300 K": 0.765, "400 K": 0.832, "500 K": 0.869, "600 K": 0.892}, "notes_on_the_results": {"cautions": ["In cell 3, some interpolated modes away from Γ are imaginary, and are left out."]}}, "minimum_thermal_conductivity": {"method": "Cahill and Pohl's formula, for comparison, with the speeds of sound from Voigt's averages of VASP's r²SCAN+rVV10 elastic constants. For those a learned potential proposed how the ions follow a strain.", "known_error": "For about 75 oxides and nitrides, the value at 300 K was a median 1.0 times the measured one, and 0.7 to 1.6 for eight in ten. Such cells' Young's moduli average about a fifth under the measured ones, so the speeds are probably a tenth low.", "longitudinal_and_transverse_speeds_km_per_s": [4.95, 2.48], "at_300_k_w_per_m_k": 0.86, "at_high_temperature_w_per_m_k": 0.95}, "thermodynamics": {"method": "Our harmonic sums over the same r²SCAN+rVV10 modes of our DFT code, at constant volume.", "known_error": "They weren't checked against measurements. They leave out anharmonicity, expansion, the glass transition and the configurational entropy.", "heat_capacity_j_per_g_k": {"100 K": 0.192, "150 K": 0.283, "200 K": 0.351, "250 K": 0.401, "300 K": 0.437, "400 K": 0.484, "500 K": 0.511, "600 K": 0.528}, "vibrational_entropy_at_300_k_j_per_k_and_mole_of_atoms": 21.1, "zero_point_energy_mev_per_atom": 66.1}, "vibrations": {"method": "Our sums over the same harmonic r²SCAN+rVV10 modes and Allen–Feldman diffusivities of our DFT code, with the cells pooled. A participation ratio is 1 where all atoms share a mode's energy equally.", "known_error": "They weren't checked against measurements. In four cells of various glasses, VASP's wavenumbers agreed within about 5 cm⁻¹ (root mean square). So small a cell describes the lowest band poorly, and overstates a localised mode's participation ratio.", "columns": ["per cent of the modes", "their mean diffusivity in mm²/s", "per cent of the conductivity at 300 K", "their mean participation ratio at Γ", "per cent of the infrared intensity at Γ, by the Born charges of every cell"], "by_wavenumber_per_cm": {"0 to 50": [2.3, 0.784, 7.0, 0.17, 0.2], "50 to 100": [8.3, 0.491, 15.6, 0.22, 1.1], "100 to 150": [9.8, 0.386, 14.2, 0.31, 3.8], "150 to 200": [9.5, 0.329, 11.4, 0.43, 5.7], "200 to 250": [9.2, 0.3, 9.7, 0.43, 6.7], "250 to 300": [8.7, 0.293, 8.6, 0.43, 7.5], "300 to 350": [8.2, 0.293, 7.6, 0.41, 8.8], "350 to 400": [7.6, 0.288, 6.5, 0.37, 7.7], "400 to 450": [6.3, 0.259, 4.5, 0.32, 7.0], "450 to 500": [4.9, 0.253, 3.2, 0.26, 6.7], "500 to 550": [4.2, 0.22, 2.2, 0.22, 6.4], "550 to 600": [3.9, 0.258, 2.1, 0.22, 11.5], "600 to 650": [3.9, 0.292, 2.2, 0.24, 11.0], "650 to 700": [3.3, 0.322, 1.8, 0.26, 6.2], "700 to 750": [2.4, 0.342, 1.3, 0.24, 3.7], "750 to 800": [2.5, 0.302, 1.0, 0.22, 2.7], "800 to 850": [2.9, 0.195, 0.7, 0.17, 1.8], "850 to 900": [1.9, 0.137, 0.3, 0.1, 1.1], "900 to 950": [0.2, 0.099, 0.0, 0.04, 0.3]}}, "dielectric_response": {"method": "Perturbation theory in r²SCAN+rVV10 by our DFT code, on a shifted 2×2×2 mesh, with the ions' part from the harmonic modes at Γ. One soft mode can dominate that part in a cell, so these are medians over every cell.", "known_error": "These weren't themselves checked against measurements. In 356 oxide cells both constants were a median 2% above those of a method in VASP, whose static constant erred by about 25% against measured oxides. That one was 1.6 to 1.8 times too high for five of nine films with much La or Zr, and only 0.4 to 0.6 of the four highest measured constants, those of Nb₂O₅, SrTa₂O₆, LaLuO₃ and a bismuth borate.", "electronic_dielectric_constant": 4.55, "static_dielectric_constant": 25.9, "mean_born_charges_e": {"La": 4.45, "Nb": 5.74, "O": -2.5, "Ti": 4.72}}, "run_times": ["r²SCAN+rVV10 relaxation, perturbation theory with a field and Allen–Feldman sums in our DFT code, 6 runs (96 to 103 atoms): 514 to 781 s each on 16 vCPUs (AMD EPYC)."]}